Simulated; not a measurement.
{"formula": "Y6Ga2O", "space_group": "P2_1/c", "property": "magnetic moments under pressure", "method": {"name": "r²SCAN, from cells of slightly less and more volume with the shape and atoms relaxed, at 0 K", "program": "dft", "known_error": "In our tests of r²SCAN on three strongly magnetic metals, the net moment's fall with pressure was within 12% of the measured one in two of them, but three times too small in YFe₂, and in 29 crystals whose d ln m/d ln V was 1 or more, another meta-GGA found no magnetic order in half, and typically differed by a factor of two in the rest."}, "notes": ["The remaining notes are on the crystal's structure and ground state.", "r²SCAN can give a metal moments that are too large, or that the real one lacks, and can choose the wrong order."], "structure": {"cell": {"a": 6.362, "b": 7.455, "c": 11.31, "beta": 123.22}, "sites": [["Y", "4e", 0.1284, 0.0305, 0.2472], ["Y", "4e", 0.215, 0.6931, 0.0547], ["Y", "4e", 0.3745, 0.169, 0.0537], ["Ga", "4e", 0.3051, 0.1091, 0.7494], ["O", "2a", 0, 0, 0]], "relaxed_in": "r²SCAN", "starting_structure": "a calculated one from the Alexandria database"}, "values": {"log_moment_slope_with_log_volume": 0.1, "hydrostatic_bulk_modulus_GPa": 63.6}, "ground_state": {"method": "r²SCAN", "program": "dft", "energy_above_hull_meV_per_atom": 50, "magnetic_order": "ferromagnetic"}, "notes_on_the_results": {"notes": ["With 2% less and more volume (steps of 0.02 in ln V), and the shape and atoms relaxed, in the same magnetic order, the pressure changes by +1.32 and −1.22 GPa, which is a bulk modulus of 63.6 GPa. Each 1% of volume changes a by 0.31%, b by 0.39% and c by 0.31%, and the angles too.", "The integral of the spin density's size, which is 0.49 μB per atom, changes by −0.20% when squeezed and by +0.21% when stretched, so d ln m/d ln V is 0.10. The net moment changes by 0.000 and +0.001 μB per formula unit."]}, "run_times": {"this_property": ["r²SCAN relaxation in a fixed cell, 7 runs (18 atoms, 200 k-points, spin-polarised): from 53 s (1 step) to 2.7 min (4 steps) on 16 vCPUs (AMD EPYC), summing to 14 min."]}}